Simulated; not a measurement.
{"property": "hyperfine couplings of a paramagnetic defect, as ESR and ENDOR would see them", "host": "diamond", "formula": "C", "defect": "Mn on a site of C", "symbol": "Mn_C", "charge": 0, "spin_S": "1/2", "method": "Every coupling is calculated by DFT, and not measured, in the plane-wave PAW program VASP 6.6.1 (a patched build), with the tensors as in Szász, Hornos, Marsman and Gali (Phys. Rev. B 88, 075202). Each is under its method's name: the screened hybrid HSE06; DD-PBE0, an unscreened hybrid with a share of 1/ε∞ = 0.173 of exact exchange (with ε∞ from r²SCAN in our DFT code); the meta-GGA r²SCAN; or the GGA PBEsol. With less exact exchange a trapped carrier tends to spread further. The cell has 216 sites, on r²SCAN's lattice from our DFT code, with the Γ point alone, a cutoff of 400 eV and the PAW files C and Mn_pv. The starting structure and the spin came from an earlier search over sites, shapes and spins, in r²SCAN and HSE06 in our DFT code. HSE06 relaxed it at that spin, aiming at forces under 0.05 eV/Å. Each method was then made self-consistent at that one structure and spin, from HSE06's orbitals. The contact term includes VASP's perturbative term for the core's polarisation at C and Mn, which VASP finds with a GGA's potential in every method. The calculation is scalar-relativistic, with no spin–orbit coupling, and so has no g shift and no orbital term. It has no vibrations either. Nuclear spins, moments and abundances are from EasySpin's table, after Stone (IAEA INDC(NDS)-0658 and 0650).", "lab_check": "For transition-metal guests' own nuclei, the method missed its check against 28 measured couplings: HSE06's median error in a coupling's size was 39%, with 8 within 30%. DD-PBE0's was 39%, r²SCAN's 51% and PBEsol's 48%. Even the 16 d³ and d⁵ ions of V to Fe, which have little orbital moment, were all too small in size in HSE06, by 30 to 57%. The 5 d⁷ and d⁸ ions of Co, Ni and Cu, whose orbital term is left out, were all too large, by 15 to 216%. For nuclei other than transition-metal guests' own, the method passed its check against 73 measured couplings of 45 centres: HSE06's median error in a coupling's size was 7%, with 65 within 30%. DD-PBE0's was 7%, r²SCAN's 10% and PBEsol's 19%. HSE06's median error in 16 measured quadrupole couplings' sizes was 8%, and 58 of 71 centres had the point group of their source's model. Signs weren't checked, and many of the measured values were read from abstracts or from others' tables. Another 8 measured centres have no finished calculation.", "known_error": "In tests in HSE06 on a few centres, the largest coupling of the atom with the most spin changed by up to 7% in a cell twice as large (5 centres, in SiC, AlN, Si₃N₄ and HfO₂), by up to 3% with a higher cutoff and finer grids (9 centres), and by under 1% when relaxed further (10). In the first two of those tests, weaker couplings changed by up to 11% and 6%. All of those were at the Γ point. For five more centres in smaller cells of InGaZnO₄, In₂O₃ and ZnO, three of them at a mean-value point, the higher cutoff and finer grids changed none by over 4%. In narrower gaps the spin reaches further, and the errors are larger: for Se⁺ in Si, in PBEsol, 512 sites on a mesh changed the nearest Si's coupling by about 20%, and a weaker one by over a factor of two. Each PAW file was tested on a few small radicals or free ions, against all-electron X2C in PySCF in the same functional, with the coupling's operator by our own code. Each isotope below has VASP's error in a for the worst test with s-like spin, and for the worst with pure p or d spin, whose a comes from polarisation alone, where there was such a test. Those errors are percentages of the all-electron HSE06 value, and a positive one lies on the side away from zero. With p or d spin, much of r²SCAN's and PBEsol's difference from HSE06 in a is this error in the core's treatment, so b and the atoms' spins compare the functionals more fairly. The field gradients weren't tested in that way. Quadrupole couplings of B, Zn, Ga, Ge and In may be somewhat off. Searching 47 defects again, with three times the random moves, found a state that was over 0.1 eV lower at 5 of their 154 stable charges (3%), all in oxides.", "definitions": "Couplings are for H = S·A·I, with the state's whole spin S, and include the sign of the isotope's magnetic moment. The isotropic part a is the contact term. The axial part b is half of the dipolar principal value of largest size, so an axial tensor has a + 2b along its axis and a − b across it. At g = 2, 28.0 MHz splits a line by 1 mT. Vzz is the electric field gradient's principal value of largest size, and η is |Vxx − Vyy|/|Vzz|. In the methods other than HSE06, b and Vzz are from the principal values whose axes lie nearest to HSE06's. An atom's spin is the net spin, in electrons, of all the space that is nearer to it than to any other atom, so a vacancy's is shared among its neighbours. The parts by angular momentum are those within its PAW sphere, which misses much of a diffuse orbital and can take in some of a neighbour's. Places are in Å from the defect's middle. They and the axes are in the Cartesian frame of the primitive cell below. A small v is a vacancy.", "notes": ["Spin lies in the d shell of Mn. Except in high-spin d⁵ and octahedral d³, the missing orbital term can change its couplings by up to a factor of three, or even their sign.", "A list of an atom's neighbours stops at twelve, so more can lie within its range of lengths."], "structure_in_HSE06": {"in_words": "One Mn lies on a 4-fold site of C, with 12 C at 1.76 to 2.57 Å.", "atoms_as_element_x_y_z_spin": ["Mn 0.00 0.00 0.00 1.08", "C -1.02 1.01 -1.01 -0.03", "C -1.02 -1.01 1.01 -0.03", "C 1.02 1.01 1.01 -0.03", "C 1.02 -1.01 -1.01 -0.03"]}, "spin_on_all_atoms_by_element": {"HSE06": {"C": -0.08, "Mn": 1.08}, "DD-PBE0": {"C": -0.04, "Mn": 1.04}, "r²SCAN": {"C": -0.01, "Mn": 1.01}, "PBEsol": {"C": 0.04, "Mn": 0.96}}, "isotopes": {"⁵⁵Mn": {"I": "5/2", "γ/2π_MHz/T": 10.529, "Q_barn": 0.33, "natural_abundance_percent": 100.0, "tests_on_radicals": {"with pure d spin": {"all_electron_a_in_HSE06_MHz": -291, "VASP's_error_percent": {"HSE06": -9, "r²SCAN": 13, "PBEsol": 0}}}}, "¹³C": {"I": "1/2", "γ/2π_MHz/T": 10.708, "natural_abundance_percent": 1.07, "tests_on_radicals": {"with s-like spin": {"all_electron_a_in_HSE06_MHz": 288, "VASP's_error_percent": {"HSE06": 1, "r²SCAN": 9, "PBEsol": 5}}, "with pure p spin": {"all_electron_a_in_HSE06_MHz": 83.2, "VASP's_error_percent": {"HSE06": 5, "r²SCAN": 40, "PBEsol": 19}}, "VASP's_error_in_b_in_HSE06_percent": 3}}}, "about_the_shells": "No symmetry was imposed on the runs. The approximate point group has those of the crystal's operations that keep the nearby atoms within 0.07 Å (0.2 Å in a flexible network, if its bonds match), and the main spins and their couplings within 15%, in HSE06 or on a mesh if one was run. Spins and tensors are averaged over it, since the supercell and its k-point often have less symmetry than the defect. Where they split like nuclei by more than that, the group found is too low. A shell is the nuclei of one element that lie about as far from the defect's middle and whose principal values match within about 5% of the largest, by symmetry or by chance. Its values are their mean, and its place, neighbours and axis are those of one of them. Only the defect's own atoms, those with the most spin and the most strongly coupled are given, and none that lies nearly as close to the defect's image in the next cell. The values are for one frozen structure, whose spin can be gathered on fewer atoms than ESR finds. A real centre that hops or tunnels between like distortions shows their average, and one on another of the host's sites may differ.", "approximate_point_group": "D2d", "shells": [{"nucleus": "⁵⁵Mn", "count": 1, "role": "the defect's own and the one with the most spin in HSE06", "place_Å": "0.00 0.00 0.00", "neighbours": "12 C at 1.76 to 2.57 Å", "spin_on_each_atom": {"HSE06": 1.081, "DD-PBE0": 1.041, "r²SCAN": 1.014, "PBEsol": 0.964}, "spin_in_its_sphere_in_HSE06": {"s": 0.01, "p": -0.016, "d": 1.085}, "isotropic_a_MHz": {"HSE06": -26.4, "DD-PBE0": -31.3, "r²SCAN": 20.5, "PBEsol": -43.1}, "core's_part_of_a_in_HSE06_MHz": -260, "axial_b_MHz": {"HSE06": 134, "DD-PBE0": 132, "r²SCAN": 119, "PBEsol": 124}, "principal_values_in_HSE06_MHz": [242, -161, -161], "axis_of_b_in_HSE06": "1.00 0.00 0.00", "quadrupole_coupling_eQVzz/h_MHz": {"HSE06": 80.2, "DD-PBE0": 79.8, "r²SCAN": 75.8, "PBEsol": 75.8}, "η_in_HSE06": 0.0}, {"nucleus": "¹³C", "count": 4, "place_Å": "-1.02 1.01 -1.01", "from_the_nearest_atom_with_the_most_spin_Å": 1.76, "neighbours": "3 C at 1.51 Å and 1 Mn at 1.76 Å", "spin_on_each_atom": {"HSE06": -0.032, "DD-PBE0": -0.025, "r²SCAN": -0.021, "PBEsol": -0.012}, "spin_in_its_sphere_in_HSE06": {"s": -0.004, "p": -0.033}, "isotropic_a_MHz": {"HSE06": -24.9, "DD-PBE0": -21.4, "r²SCAN": -20.4, "PBEsol": -15.5}, "core's_part_of_a_in_HSE06_MHz": 6.85, "axial_b_MHz": {"HSE06": -1.75, "DD-PBE0": -1.12, "r²SCAN": -0.84, "PBEsol": -0.33}, "principal_values_in_HSE06_MHz": [-28.4, -23.5, -22.8], "axis_of_b_in_HSE06": "0.68 -0.52 0.52"}, {"nucleus": "¹³C", "count": 4, "place_Å": "-0.01 1.80 -1.81", "from_the_nearest_atom_with_the_most_spin_Å": 2.55, "neighbours": "4 C at 1.51 to 1.55 Å", "spin_on_each_atom": {"HSE06": 0.014, "DD-PBE0": 0.015, "r²SCAN": 0.017, "PBEsol": 0.016}, "spin_in_its_sphere_in_HSE06": {"s": 0.003, "p": 0.009}, "isotropic_a_MHz": {"HSE06": 23.5, "DD-PBE0": 24.1, "r²SCAN": 27.7, "PBEsol": 27.0}, "core's_part_of_a_in_HSE06_MHz": -1.43, "axial_b_MHz": {"HSE06": 2.39, "DD-PBE0": 2.42, "r²SCAN": 2.61, "PBEsol": 2.55}, "principal_values_in_HSE06_MHz": [28.3, 21.3, 21.0], "axis_of_b_in_HSE06": "0.28 0.68 -0.68"}, {"nucleus": "¹³C", "count": 8, "place_Å": "-1.81 0.01 -1.81", "from_the_nearest_atom_with_the_most_spin_Å": 2.56, "neighbours": "4 C at 1.51 to 1.55 Å", "spin_on_each_atom": {"HSE06": 0.004, "DD-PBE0": 0.004, "r²SCAN": 0.004, "PBEsol": 0.004}, "spin_in_its_sphere_in_HSE06": {"s": 0.001, "p": 0.003}, "isotropic_a_MHz": {"HSE06": 5.16, "DD-PBE0": 4.93, "r²SCAN": 4.76, "PBEsol": 4.74}, "core's_part_of_a_in_HSE06_MHz": -0.43, "axial_b_MHz": {"HSE06": 1.41, "DD-PBE0": 1.4, "r²SCAN": 1.4, "PBEsol": 1.39}, "principal_values_in_HSE06_MHz": [7.99, 3.87, 3.63], "axis_of_b_in_HSE06": "0.65 0.08 0.76"}, {"nucleus": "¹³C", "count": 8, "place_Å": "0.89 2.68 -0.89", "from_the_nearest_atom_with_the_most_spin_Å": 2.96, "neighbours": "4 C at 1.54 to 1.55 Å", "spin_on_each_atom": {"HSE06": -0.001, "DD-PBE0": -0.001, "r²SCAN": -0.001, "PBEsol": -0.001}, "spin_in_its_sphere_in_HSE06": {"p": -0.001}, "isotropic_a_MHz": {"HSE06": -1.31, "DD-PBE0": -1.23, "r²SCAN": -1.67, "PBEsol": -1.19}, "core's_part_of_a_in_HSE06_MHz": 0.2, "axial_b_MHz": {"HSE06": 0.83, "DD-PBE0": 0.81, "r²SCAN": 0.81, "PBEsol": 0.78}, "principal_values_in_HSE06_MHz": [-2.29, -2.0, 0.35], "axis_of_b_in_HSE06": "0.30 0.91 -0.30"}, {"nucleus": "¹³C", "count": 8, "place_Å": "-2.70 0.89 -2.70", "from_the_nearest_atom_with_the_most_spin_Å": 3.92, "neighbours": "4 C at 1.53 to 1.55 Å", "spin_on_each_atom": {"HSE06": -0.002, "DD-PBE0": -0.002, "r²SCAN": -0.002, "PBEsol": -0.001}, "spin_in_its_sphere_in_HSE06": {"p": -0.002}, "isotropic_a_MHz": {"HSE06": -1.91, "DD-PBE0": -1.51, "r²SCAN": -1.46, "PBEsol": -0.84}, "core's_part_of_a_in_HSE06_MHz": 0.3, "axial_b_MHz": {"HSE06": -0.16, "DD-PBE0": -0.15, "r²SCAN": -0.16, "PBEsol": -0.16}, "principal_values_in_HSE06_MHz": [-2.23, -1.9, -1.59]}, {"nucleus": "¹³C", "count": 4, "place_Å": "-2.68 0.89 0.89", "from_the_nearest_atom_with_the_most_spin_Å": 2.96, "neighbours": "4 C at 1.54 to 1.55 Å", "spin_on_each_atom": {"HSE06": -0.001, "DD-PBE0": -0.001, "r²SCAN": -0.001, "PBEsol": 0.0}, "spin_in_its_sphere_in_HSE06": {"p": -0.001}, "isotropic_a_MHz": {"HSE06": -1.05, "DD-PBE0": -0.87, "r²SCAN": -1.0, "PBEsol": -0.54}, "core's_part_of_a_in_HSE06_MHz": 0.15, "axial_b_MHz": {"HSE06": 0.9, "DD-PBE0": 0.88, "r²SCAN": 0.86, "PBEsol": 0.84}, "principal_values_in_HSE06_MHz": [-2.1, -1.79, 0.75], "axis_of_b_in_HSE06": "0.89 -0.32 -0.32"}, {"nucleus": "¹³C", "count": 2, "place_Å": "-3.57 0.00 0.00", "from_the_nearest_atom_with_the_most_spin_Å": 3.57, "neighbours": "4 C at 1.54 Å", "spin_on_each_atom": {"HSE06": 0.0, "DD-PBE0": 0.0, "r²SCAN": 0.0, "PBEsol": 0.0}, "isotropic_a_MHz": {"HSE06": 0.32, "DD-PBE0": 0.27, "r²SCAN": 0.32, "PBEsol": 0.17}, "core's_part_of_a_in_HSE06_MHz": -0.03, "axial_b_MHz": {"HSE06": 0.53, "DD-PBE0": 0.52, "r²SCAN": 0.52, "PBEsol": 0.51}, "principal_values_in_HSE06_MHz": [1.37, -0.23, -0.18], "axis_of_b_in_HSE06": "1.00 0.00 0.00"}], "agreement_between_methods": {"about": "Each is against HSE06. The overlap is 1 − Σ|s − s′|/Σ(|s| + |s′|) over all atoms, and is 1 where their spins are the same. The counts and the mean are over the shells above that have a principal value of 5 MHz or more in HSE06, and the mean is of the changes' sizes, in the principal value whose axis lies nearest to that of HSE06's largest.", "DD-PBE0": {"overlap_of_the_atoms'_spins": 0.97, "shells_with_the_same_sign_of_a": "4 of 4", "same_strongest_shell": true, "mean_change_in_the_largest_principal_value_percent": 7}, "r²SCAN": {"overlap_of_the_atoms'_spins": 0.95, "shells_with_the_same_sign_of_a": "3 of 4", "same_strongest_shell": true, "mean_change_in_the_largest_principal_value_percent": 13}, "PBEsol": {"overlap_of_the_atoms'_spins": 0.9, "shells_with_the_same_sign_of_a": "4 of 4", "same_strongest_shell": true, "mean_change_in_the_largest_principal_value_percent": 19}}, "host_crystal": {"space_group": "Fd-3m", "primitive_cell_Å": ["0.0000 1.7799 -1.7799", "-1.7799 -1.7799 0.0000", "0.0000 1.7799 1.7799"], "supercell_matrix": [[-3, 0, 3], [-3, 0, -3], [-3, -6, -3]], "nearest_image_Å": 10.7}, "run_times": ["a rough start in PBEsol or PBEsol+U, an HSE06 relaxation, and the couplings in HSE06 and then in the three other methods, in VASP (216 atoms): 3,876 s on 16 vCPUs (AMD EPYC)."]}